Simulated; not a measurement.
{"series": "β-Hydride elimination from NHiPr in M(NHiPr)(NMe2)3, in the gas", "what_changes": "the central atom, M", "about": "These values are gathered from the members' own records, and the series may have further members that aren't given here. A pair of members is compared in the methods that have both. The methods disagree on it if two put it in opposite orders, each by more than any stated margin, and it's otherwise too close to tell if one is within that margin. Signs are counted likewise. A percentage is null where the mean size is within the margin. Agreement between methods doesn't show that they're right.", "quantities": [{"quantity": "the reaction's enthalpy at 298 K, in kJ/mol", "methods_and_checks": ["Single points, in Gaussian bases, on PBE0-D3(BJ) structures, with shared vibrational and spin–orbit terms. CCSD(T) is in a triple-zeta basis, with MP2's correction to quadruple zeta. A member may never have been made. The check that follows covers only the members that are marked as within it. On 16 measured enthalpies of reductive elimination (of H2, CH4, SiH4 or a halogen, mostly from groups 13 and 14), ωB97M-V is off by a mean of 11 kJ/mol (3.7%), and passes the marks that were set beforehand."], "members": [{"member": "Zr(NHiPr)(NMe2)3", "ωB97M-V": 169.9, "PBE0-D3(BJ)": 178.6, "r²SCAN-D4": 172.0, "ωB97M(2)": 173.0, "CCSD(T)": 173.2}, {"member": "Hf(NHiPr)(NMe2)3", "ωB97M-V": 172.4, "PBE0-D3(BJ)": 179.5, "r²SCAN-D4": 174.2, "ωB97M(2)": 176.3, "CCSD(T)": 177.6}, {"member": "Si(NHiPr)(NMe2)3", "ωB97M-V": 152.1, "PBE0-D3(BJ)": 154.5, "r²SCAN-D4": 148.2, "ωB97M(2)": 149.7, "CCSD(T)": 149.1}], "agreement": {"margin": 4.0, "all methods": {"on_each_member's_sign": {"agree": 3, "disagree": 0}, "on_each_pair's_order": {"agree": 2, "disagree": 0, "too_close_to_tell": 1}}, "PBE0-D3(BJ) against ωB97M-V": {"on_each_member's_sign": {"agree": 3, "disagree": 0}, "on_each_pair's_order": {"agree": 2, "disagree": 0, "too_close_to_tell": 1}, "mean_difference": 6.07, "mean_absolute_difference_as_percent_of_the_mean_size": 3.7, "mean_absolute_difference_in_changes_between_members_as_percent_of_their_mean_size": 31.0}, "r²SCAN-D4 against ωB97M-V": {"on_each_member's_sign": {"agree": 3, "disagree": 0}, "on_each_pair's_order": {"agree": 2, "disagree": 0, "too_close_to_tell": 1}, "mean_difference": 0.0, "mean_absolute_difference_as_percent_of_the_mean_size": 1.6, "mean_absolute_difference_in_changes_between_members_as_percent_of_their_mean_size": 29.6}, "ωB97M(2) against ωB97M-V": {"on_each_member's_sign": {"agree": 3, "disagree": 0}, "on_each_pair's_order": {"agree": 2, "disagree": 0, "too_close_to_tell": 1}, "mean_difference": 1.53, "mean_absolute_difference_as_percent_of_the_mean_size": 1.9, "mean_absolute_difference_in_changes_between_members_as_percent_of_their_mean_size": 31.0}, "CCSD(T) against ωB97M-V": {"on_each_member's_sign": {"agree": 3, "disagree": 0}, "on_each_pair's_order": {"agree": 2, "disagree": 0, "too_close_to_tell": 1}, "mean_difference": 1.83, "mean_absolute_difference_as_percent_of_the_mean_size": 2.3, "mean_absolute_difference_in_changes_between_members_as_percent_of_their_mean_size": 40.4}}}, {"quantity": "the saddle point's enthalpy over the separate reactants at 298 K, in kJ/mol", "methods_and_checks": ["Single points, in Gaussian bases, on PBE0-D3(BJ) structures, with shared vibrational and spin–orbit terms. CCSD(T) is in a triple-zeta basis, with MP2's correction to quadruple zeta. A member may never have been made. The check that follows covers only the members that are marked as within it. A check on 9 measured activation energies (of β-hydride elimination from alkyls of B, Al and Ga, and of the decay of SiH4, Si2H6 and GeH4) missed its marks, as only 5 gave a saddle in PBE0. With ωB97M-V added for such saddles, 9 of the same cases give one, and ωB97M-V is off by a mean of 10 kJ/mol (6.3%), and most on Si2H6, whose saddle lies under its products. Its changes between like molecules are 83% off, and too few are clear for a verdict."], "members": [{"member": "Zr(NHiPr)(NMe2)3", "note": "In enthalpy the saddle lies below the separate products, so parting those takes more than this barrier.", "ωB97M-V": 137.5, "PBE0-D3(BJ)": 145.8, "r²SCAN-D4": 139.1, "ωB97M(2)": 141.6, "CCSD(T)": 142.5}, {"member": "Hf(NHiPr)(NMe2)3", "note": "In enthalpy the saddle lies below the separate products, so parting those takes more than this barrier.", "ωB97M-V": 143.1, "PBE0-D3(BJ)": 150.4, "r²SCAN-D4": 142.5, "ωB97M(2)": 145.8, "CCSD(T)": 149.5}, {"member": "Si(NHiPr)(NMe2)3", "ωB97M-V": 304.6, "PBE0-D3(BJ)": 294.8, "r²SCAN-D4": 283.5, "ωB97M(2)": 305.9, "CCSD(T)": 308.5}], "agreement": {"margin": 4.0, "all methods": {"on_each_member's_sign": {"agree": 3, "disagree": 0}, "on_each_pair's_order": {"agree": 2, "disagree": 0, "too_close_to_tell": 1}}, "PBE0-D3(BJ) against ωB97M-V": {"on_each_member's_sign": {"agree": 3, "disagree": 0}, "on_each_pair's_order": {"agree": 3, "disagree": 0}, "mean_difference": 1.93, "mean_absolute_difference_as_percent_of_the_mean_size": 4.3, "mean_absolute_difference_in_changes_between_members_as_percent_of_their_mean_size": 10.8}, "r²SCAN-D4 against ωB97M-V": {"on_each_member's_sign": {"agree": 3, "disagree": 0}, "on_each_pair's_order": {"agree": 2, "disagree": 0, "too_close_to_tell": 1}, "mean_difference": -6.7, "mean_absolute_difference_as_percent_of_the_mean_size": 4.0, "mean_absolute_difference_in_changes_between_members_as_percent_of_their_mean_size": 13.6}, "ωB97M(2) against ωB97M-V": {"on_each_member's_sign": {"agree": 3, "disagree": 0}, "on_each_pair's_order": {"agree": 3, "disagree": 0}, "mean_difference": 2.7, "mean_absolute_difference_as_percent_of_the_mean_size": 1.4, "mean_absolute_difference_in_changes_between_members_as_percent_of_their_mean_size": 1.7}, "CCSD(T) against ωB97M-V": {"on_each_member's_sign": {"agree": 3, "disagree": 0}, "on_each_pair's_order": {"agree": 3, "disagree": 0}, "mean_difference": 5.1, "mean_absolute_difference_as_percent_of_the_mean_size": 2.6, "mean_absolute_difference_in_changes_between_members_as_percent_of_their_mean_size": 1.5}}}]}